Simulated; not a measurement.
{"formula": "Tl3PmSb2S6", "space_group": "C2/m", "property": "refractive index and optical absorption", "method": {"name": "r²SCAN+rVV10 by independent particles, moved to HSE06's gap, without excitons, local fields, phonons or spin–orbit coupling", "program": "our DFT code", "known_error": "We have no test with 4f electrons held in the core, and in our tests on 54 other crystals with direct gaps over 1.2 eV, it missed the refractive index measured below the gap by 3% on average."}, "notes": ["If p, d or f levels of Tl and Sb form a band edge, spin–orbit coupling mixes them, which can brighten a weak or forbidden transition, though not one that parity forbids, and can shrink the spread between polarisations. The 4f electrons of Pm are held in the core, so every transition from or to them is missing, and the real crystal can absorb light below these onsets.", "The onsets share the error of HSE06's gap. In our tests on six semiconductors with 4f electrons in the core, HSE06's gap was narrower than the measured one, mostly an edge of absorption, by 0.35 eV on average and by up to 0.6.", "Coordinates of k are in the reciprocal axes of the conventional cell.", "The remaining notes are on the crystal's structure and ground state.", "Pm is calculated as trivalent, with its 4f electrons held in the core, so their moment and levels are left out. Its PAW file is pslibrary's, regenerated with an added f projector that was set by agreement with VASP.", "Without spin–orbit coupling, a narrow gap in r²SCAN+rVV10 of a compound of Sb, Te, Hg or Tl can be too wide as well as too narrow.", "With spin–orbit coupling a gap in r²SCAN+rVV10 is usually too narrow, so it needn't be nearer the real one than the gap without.", "The ground state's values with spin–orbit coupling are our DFT code's without it, plus the changes that VASP finds in r²SCAN, since our DFT code can't add it with our PAW files that hold 4f electrons in the core."], "caution": "Some of these results are doubtful; see the notes after them.", "values": {"refractive_index_at_long_wavelengths": 3.42, "electronic_permittivity": 11.7, "refractive_index_at_589_nm": 4.32, "refractive_index_at_589_nm_by_polarisation": {"at 34° from a": 4.26, "along b": 4.32, "at 17° from c": 4.39}, "birefringence_at_long_wavelengths": 0.042, "birefringence_at_589_nm": 0.127, "abbe_number": null, "onset_of_direct_absorption_at_1_per_μm_eV": 1.61, "onset_above_band_gap_eV": 0.29, "onset_of_direct_absorption_at_10_per_μm_eV": 2.04, "direct_absorption_at_589_nm_per_μm": 13, "efficiency_of_an_ideal_solar_cell_0.5_μm_thick_by_direct_absorption_percent": 25.6}, "structure": {"cell": {"a": 7.009, "b": 12.125, "c": 7.721, "beta": 107.57}, "sites": [["Tl", "2a", 0, 0, 0], ["Tl", "4g", 0, 0.3357, 0], ["Pm", "2d", 0, 0.5, 0.5], ["Sb", "4h", 0, 0.1663, 0.5], ["S", "4i", 0.2271, 0, 0.7023], ["S", "8j", 0.2391, 0.3305, 0.7067]], "relaxed_in": "r²SCAN+rVV10", "starting_structure": "a calculated one from the Alexandria database"}, "ground_state": {"method": "r²SCAN+rVV10", "program": "our DFT code", "energy_above_hull_meV_per_atom": 28, "magnetic_order_without_4f_moments": "none"}, "notes_on_the_results": {"notes": ["Every transition is moved up by 0.29 eV, which makes the least direct gap 1.42 eV, as in HSE06. The band gap in HSE06 is 1.32 eV, and without phonons nothing is absorbed between the two.", "The transition across r²SCAN+rVV10's least direct gap, at a point near k = (0, 0.94, 0), is weak: its Kane energy 2|p|²/m is 0.77 eV, as a mean over polarisations. The first transition at that point whose mean Kane energy is 1 eV or more lies 1.11 eV higher.", "Some polarisation reaches 1 per μm at 1.46 eV, and at 1.77 eV all of them do, a spread of 0.30 eV. The first polarisation lies at 6° from a and the last perpendicular to the ab plane, 84° apart.", "Up to 8 eV, the mean ε₂, smoothed by 0.1 eV, has a peak of 18 at 3.3 eV.", "Light of 589 nm lies above the direct gap, so the index there is the real part of a complex one, which we haven't tested and which can change fast with the wavelength. The mean index rises by 0.3749 from 656 to 486 nm, for an Abbe number of 8.9, which doesn't count, since the crystal absorbs at or near those wavelengths.", "Sunlight (AM1.5G) offers 35.4 mA/cm² above the band gap of 1.32 eV, of which a film 500 nm thick on a mirror, with no reflection at its front, absorbs 27.2 by direct transitions. With only the radiative loss of a perfect absorber with that gap, a film's efficiency would be 25.6%.", "Spin–orbit coupling, which is left out, narrows the least direct gap by an estimated 0.12 eV, and may move the onsets by as much.", "The remaining notes are on the crystal's structure and ground state.", "The ground state's band edges weren't searched for again with spin–orbit coupling, so its gap with that may be too wide."]}, "run_times": {"this_property": ["Our DFT code, HSE06 single point with band energies (12 atoms, 48 k-points, bands at 5 k-points): 2.8 min on 16 vCPUs (AMD EPYC).", "Our DFT code, r²SCAN+rVV10 single point with independent-particle optics (12 atoms, 63 k-points, 120 bands, k·p interpolation between the k-points): 36 s on 4 vCPUs (AMD EPYC).", "Our DFT code, r²SCAN+rVV10 single point with independent-particle optics (12 atoms, 63 k-points, 1 k-point for the optics, 24 empty bands): 18 s on 4 vCPUs (AMD EPYC).", "Together these used 48 vCPU-minutes."]}}